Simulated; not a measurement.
{"formula": "BaSb2B4O12", "space_group": "C2/c", "property": "lattice thermal conductivity", "of": {"temperature_K": 300}, "method": {"name": "the phonons' Boltzmann equation with three-phonon, four-phonon and isotope scattering, and wave-like tunnelling between branches, on forces from r²SCAN", "program": "The DFT code, phono3py 4.13 and FourPhonon 1.3, with our own scripts for the force constants", "known_error": "In our test of r²SCAN near 300 K on 44 crystals that are bonded in three dimensions, it lay typically 13% above single crystals' measured values and 50% above polycrystals', and one in ten was off by a factor of 2."}, "notes": ["The conductivity is a mean over directions, for the perfect lattice as it is at 0 K, whether or not that survives to this temperature.", "The force constants were fitted to the forces in 70 randomly displaced supercells, with Born charges found by perturbation theory with r²SCAN.", "The strongest bonds set the cubic forces' share, which says little of a loosely held atom.", "The carriers' medians are weighted by the heat that each mode carries, and that of the free path needn't be the product of the other two. These medians follow whichever modes still carry the heat, so more scattering can raise them.", "The carriers' speed along a direction is only its part that way, and the figures that name no direction are of the mean.", "Branches are counted from the lowest at each wavevector.", "The phonons' mesh has 126 wavevectors, and a listed mode's share of the heat is that of all its equivalent wavevectors together. The modes nearest Γ also stand for the longer waves that the mesh misses, so their shares, and those of the lowest frequencies, depend on the mesh.", "Tunnelling between branches is in the conductivity, and is left out of the shares of the heat and of the medians.", "The grains' walls are taken to scatter every phonon. The values by axis within one grain have the bulk crystal's tunnelling.", "Wavevectors q are in the reciprocal axes of the conventional cell. After ≡ comes the shortest equivalent one.", "The values leave out spin–orbit coupling.", "The remaining notes are on the crystal's structure and ground state.", "The gap in r²SCAN is typically 20 to 30% too narrow, by our tests."], "structure": {"cell": {"a": 6.982, "b": 11.857, "c": 11.108, "beta": 102.64}, "sites": [["Ba", "4e", 0, 0.5339, 0.25], ["Sb", "4c", 0.25, 0.25, 0], ["Sb", "4e", 0, 0.1924, 0.25], ["B", "8f", 0.1175, 0.0273, 0.8915], ["B", "8f", 0.1482, 0.1719, 0.6203], ["O", "8f", 0.0279, 0.2617, 0.5872], ["O", "8f", 0.0768, 0.0621, 0.6232], ["O", "8f", 0.1531, 0.3186, 0.3423], ["O", "8f", 0.1627, 0.0768, 0.3543], ["O", "8f", 0.1939, 0.1824, 0.1486], ["O", "8f", 0.2255, 0.4049, 0.0624]], "relaxed_in": "r²SCAN", "starting_structure": "a measured one from the Crystallography Open Database"}, "values": {"conductivity_W_per_m_K": 2.7, "conductivity_by_axis_W_per_m_K": {"a": 3.8, "b": 1.9, "c": 2.5}, "principal_conductivities_W_per_m_K": [1.9, 2.4, 3.8], "isotopically_pure_conductivity_W_per_m_K": 2.7, "conductivity_in_100_nm_grains_W_per_m_K": 2.1, "conductivity_by_axis_within_one_100_nm_grain_W_per_m_K": {"a": 2.7, "b": 1.7, "c": 2.0}, "frequency_below_which_heat_is_carried_in_100_nm_grains_cm-1": {"50%": 71, "90%": 258}, "percent_of_heat_by_the_lowest_three_branches_in_100_nm_grains": 37, "lattice_thermal_diffusivity_mm2_per_s": 1.3, "isochoric_heat_capacity_MJ_per_m3_K": 2.15, "heat_carriers": {"median_free_path_nm": 17, "median_speed_km_per_s": 2.4, "median_lifetime_ps": 6.6, "percent_of_heat_capacity_that_carries_half_the_heat": 0.84}, "heat_carriers_along_the_best_direction": {"median_speed_km_per_s": 2.1, "median_lifetime_ps": 11, "percent_of_heat_capacity_that_carries_half_the_heat": 0.29}, "heat_carriers_along_the_worst_direction": {"median_speed_km_per_s": 1.8, "median_lifetime_ps": 5.1, "percent_of_heat_capacity_that_carries_half_the_heat": 0.7}, "frequency_below_which_heat_is_carried_cm-1": {"50%": 57, "90%": 211}, "percent_of_heat_by_frequency_cm-1": {"0 to 50": 47, "50 to 100": 26, "100 to 150": 12, "150 to 200": 4, "200 to 250": 3, "250 to 300": 3, "300 to 350": 1, "over 350": 4}, "percent_of_heat_by_branch": {"1": 24, "2": 15, "3": 9, "4": 11, "5": 5, "6": 3, "7 to 114": 33}, "modes_that_carry_the_most_heat": [{"branch": 1, "at": "q = (0, 0, 1/3)", "equivalent_wavevectors": 2, "frequency_cm-1": 31, "speed_km_per_s": 4.7, "lifetime_ps": 25, "percent_of_heat": 7.6}, {"branch": 4, "at": "q = (1/7, 0, 0)", "equivalent_wavevectors": 2, "frequency_cm-1": 47, "speed_km_per_s": 6.1, "lifetime_ps": 18, "percent_of_heat": 5.5}, {"branch": 1, "at": "q = (1/7, 0, 0)", "equivalent_wavevectors": 2, "frequency_cm-1": 19, "speed_km_per_s": 3.7, "lifetime_ps": 44, "percent_of_heat": 4.8}, {"branch": 1, "at": "q = (1/7, 0, −1/3)", "equivalent_wavevectors": 2, "frequency_cm-1": 27, "speed_km_per_s": 3.7, "lifetime_ps": 25, "percent_of_heat": 4.2}, {"branch": 2, "at": "q = (1/7, 0, 0)", "equivalent_wavevectors": 2, "frequency_cm-1": 30, "speed_km_per_s": 4.2, "lifetime_ps": 29, "percent_of_heat": 4.0}, {"branch": 2, "at": "q = (0, 0, 1/3)", "equivalent_wavevectors": 2, "frequency_cm-1": 34, "speed_km_per_s": 3.3, "lifetime_ps": 20, "percent_of_heat": 2.9}, {"branch": 3, "at": "q = (0, 0, 1/3)", "equivalent_wavevectors": 2, "frequency_cm-1": 44, "speed_km_per_s": 3.1, "lifetime_ps": 14, "percent_of_heat": 1.9}, {"branch": 2, "at": "q = (1/7, 1/3, 0)", "equivalent_wavevectors": 4, "frequency_cm-1": 45, "speed_km_per_s": 2.9, "lifetime_ps": 11, "percent_of_heat": 1.8}], "heat_capacity_weighted_anharmonic_linewidth_percent_of_frequency": 1.7, "cubic_forces_at_classical_thermal_displacements_percent_of_harmonic": 13, "four_phonon_percent_of_heat_carrying_phonons_scattering": 14, "tunnelling_percent_of_conductivity": 13}, "ground_state": {"method": "r²SCAN", "program": "dft", "energy_above_hull_meV_per_atom": 0, "magnetic_order": "none"}, "notes_on_the_results": {"notes": ["The direction of the lowest principal value lies along b.", "The conductivity would be 15% higher without four-phonon scattering, and unchanged in the relaxation-time approximation.", "Our own correction for the longest sound waves, which phono3py's mesh samples poorly, gives 15% of the conductivity.", "Tunnelling isn't calculated again for the mean values without four-phonon scattering, with one isotope of each element and in grains, but is held at 0.35 W/(m K).", "By the fitted force constants, the lowest optical mode at Γ is 44 cm⁻¹, moving the atoms mostly along c, with 73% of its kinetic energy on Ba and 16% on Sb; and the lowest mode of the waves that double the cell, at the zone-boundary point q = (1, 0, 0) ≡ (0, 1, 0), is 36 cm⁻¹, moving the atoms mostly along c, with 92% of its kinetic energy on Ba. Under 40 cm⁻¹ the fit can be off by tens of cm⁻¹, and can hide a weak instability.", "A separate calculation of its harmonic spectrum, by frozen waves, found no imaginary mode at its own wavevectors."]}, "run_times": {"this_property": ["Drawing of randomly displaced supercells: 5 s on 4 vCPUs (Intel Xeon).", "r²SCAN single point, 72 runs: from 9 s (114 atoms, 2 k-points) to 48 s (190 atoms, 4 k-points) on 16 vCPUs (AMD EPYC), summing to 23 min.", "r²SCAN single point, 2 runs (114 atoms, 1 k-point): 21 s each on 4 vCPUs (AMD EPYC).", "r²SCAN DFPT permittivity and Born charges with their ground state (38 atoms, 24 k-points, further k-points of its own for the field's response): 29 s on 16 vCPUs (AMD EPYC).", "phono3py and FourPhonon, phonon Boltzmann transport with three-phonon scattering and randomly sampled four-phonon processes, after a fit of force constants to given forces (38 atoms, 126 three-phonon q-points): 15 min on 16 vCPUs (Intel Xeon).", "Together these used 10 vCPU-hours."]}}